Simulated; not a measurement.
{"formula": "Ba3Pt2", "space_group": "P-3m1", "property": "plasma frequency and Fermi velocity", "method": {"name": "r²SCAN", "program": "The DFT code and BoltzTraP2 26.3.1", "known_error": "In our tests on 28 metals, its plasma frequencies missed the measured ones by 13% in the median and were mostly too high, most of all in the magnets Fe and FeSn, at 1.7 and 2.6 times the measured."}, "notes": ["BoltzTraP2 interpolated the bands from 372 irreducible k-points. The sums over the Fermi surface are at 300 K, without spin–orbit coupling. The plasma frequency is Drude's, unscreened. All electrons are taken to have one mean free path λ, which isn't calculated. Correlations that make electrons heavier are left out."], "structure": {"cell": {"a": 5.29, "c": 6.952}, "sites": [["Ba", "1a", 0, 0, 0], ["Ba", "2d", "1/3", "2/3", 0.3295], ["Pt", "2d", "1/3", "2/3", 0.8085]], "relaxed_in": "r²SCAN", "starting_structure": "a calculated one from the Open Quantum Materials Database"}, "values": {"plasma_frequency_eV": 3.04, "rms_fermi_velocity_1e5_m_per_s": 4.52, "resistivity_times_mean_free_path_1e-16_ohm_m2": 25.5, "lowest_plasma_frequency_eV": 3.02, "highest_plasma_frequency_eV": 3.06, "resistivity_times_mean_free_path_along_best_axis_1e-16_ohm_m2": 24.9, "resistivity_times_mean_free_path_along_worst_axis_1e-16_ohm_m2": 26.6}, "ground_state": {"method": "r²SCAN", "program": "dft", "energy_above_hull_meV_per_atom": 42, "magnetic_order": "none"}, "notes_on_the_results": {"notes": ["The plasma frequency is 3.06 eV in the ab plane and 3.02 along c, with a root mean square of 3.04. On their own k-mesh, these sums have 0.58 states per eV and atom at the Fermi level.", "The resistivity times λ is 24.9 × 10⁻¹⁶ Ω m² in the ab plane and 26.6 along c, with a harmonic mean of 25.5.", "The remaining notes are on the crystal's structure and ground state.", "Another structure of this formula, one built by analogy with a form of Sr₃Pt₂, in space group R-3, lies 22 meV per atom below the crystal."]}, "run_times": {"this_property": ["r²SCAN single point with band energies, 2 runs (5 atoms, 288 k-points): 21 s (bands at 60 k-points) and 32 s (bands at 156 k-points) on 4 vCPUs (Intel Xeon).", "r²SCAN single point with band energies, 3 runs (5 atoms, 288 k-points): from 11 s (bands at 320 k-points) to 14 s (bands at 372 k-points) on 16 vCPUs (Intel Xeon), summing to 39 s.", "BoltzTraP2, band interpolation and Boltzmann transport, 3 runs (5 atoms, 3 bands): from 2 s (60 irreducible k-points) to 3 s (372 irreducible k-points) on 4 vCPUs (AMD EPYC), summing to 8 s.", "Together these used 14 vCPU-minutes."]}}